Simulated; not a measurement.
{"material": "amorphous SiO₂/largely crystalline HfO₂ with an oxide layer of 50% La and 50% Nb", "family": "dipole layers between amorphous silica and largely crystalline hafnia", "design": {"dopant": "La", "codopant": "Nb", "share": 50}, "added_cations_1e14_per_cm2": {"La": 3.63, "Nb": 3.63}, "method": "Learned potentials made this structure. NEP89 quenched the two films, and PET-MAD relaxed them, and then, with every mass set to 25 u, melted the middle of the stack at 5000 K, held it at 3200 K for 4.5 ps, cooled it to 1400 K in 9 ps and then to 100 K, and relaxed it. r²SCAN at 500 eV (PAW, Γ point, dipole correction) then relaxed it for up to 12 steps, towards 0.12 eV/Å. Atoms tagged 0 stayed where the potentials put them, and those tagged 2 moved as one body. The undoped stacks' and crystalline oxides' values were calculated beforehand in the DFT code, with the same PAW files. A threshold shift is the vacuum step of a blank, which is the same stack with a layer of HfO₂, less this stack's.", "check_against_measurements": "This method missed its check: for six elements, differences between mean shifts were 0.32 V off, where 0.25 was allowed and predicting no change gives 0.44. That supports a large change's direction, and not its size. The other quantities are unchecked. No measured shift was compared for Nb.", "limits": "There is no silicon channel, gate metal or fixed charge, and the layer was put at the interface by hand. The potentials have no explicit long-range electrostatics. PET-MAD's energies favour large dipoles more than r²SCAN's do, so it probably exaggerates differences between layers. The slab's free faces can set its gap. The melt's height is fixed by an assumed volume for each oxide, which the added thickness mostly repeats.", "note": "This is one small glass. Its step scatters from glass to glass by 0.6 to 1.2 V, depending on the layer, so only the mean of many is a prediction. A state's shares are as the DFT code divides it among the atoms, and another division would give other shares.", "zero_of_the_shifts": "The blank only adds HfO₂ to HfO₂, which should shift nothing, yet its vacuum step lies 0.26 ± 0.05 V from that of the stack with no layer, for an unknown cause. So the zero of these shifts is unsure by about that much, and those from the blank were mostly more negative than the measured ones.", "threshold_shift_of_all_cells_V": {"mean": -0.347, "standard_error": 0.067, "cells": 127, "mean_from_the_stack_with_no_layer": -0.077}, "r2SCAN": {"vacuum_step_hafnia_less_silica_eV": -0.978, "slab_gap_eV": 3.718, "highest_filled_state_shares": {"O": 0.95, "Si": 0.0, "Hf": 0.05, "La": 0.0, "Nb": 0.0}, "lowest_empty_state_shares": {"O": 0.33, "Si": 0.01, "Hf": 0.05, "La": 0.07, "Nb": 0.55}, "threshold_shift_V": -0.64, "largest_force_left_eV_per_angstrom": 0.117, "dopants": {"La": {"effective_coordination_number": 5.62, "oxygen_bond_angstrom": 2.457, "share_of_its_oxygens_on_Si": 0.36, "share_of_its_oxygens_on_Hf": 0.5}, "Nb": {"effective_coordination_number": 4.49, "oxygen_bond_angstrom": 1.907, "share_of_its_oxygens_on_Si": 0.06, "share_of_its_oxygens_on_Hf": 0.65}}, "Si_O_Si_bridges": 42, "oxygens_on_one_Si": 12, "O_O_bonds": 0}, "structure_from_the_learned_potentials": {"cell_angstrom": [10.5, 10.5, 30.0], "elements": "O O O O Si O Si O O O O O Si O O Si Si Si O Si Si O O O Si O Si O O Si O O O Si O O O O O Si Si O O Si O O O O O Si Si O O O O O O Si Si O Si O O O Si Si O O Si O O Si O O Hf Hf O O O O O O O O O Hf Hf O Hf O Hf Hf Hf Hf O O Hf O Hf O O O O O O O O Hf Hf O Hf Hf Hf O O O Hf O O O O O O Hf O Hf O O O O O O Hf Hf O O O Hf O O O O Hf Hf O O O O La O Nb La O O O La Nb Nb O O O Nb O O O O O La", "tags": "101100001101111010111001000011101101111100010001011101000000111001010010112112121122211212111222212212111212222211222221211211111212212111122212111111111111111111111111", "positions_angstrom": [[2.094, 6.503, 10.174], [8.443, 6.073, 7.932], [6.435, 4.602, 12.542], [4.582, 10.093, 11.984], [9.724, 2.888, 8.413], [2.887, 0.908, 8.118], [4.263, 3.494, 7.085], [10.034, 6.24, 5.922], [0.75, 8.775, 10.338], [8.683, 3.781, 14.882], [4.219, 4.968, 6.419], [9.901, 6.601, 10.256], [3.338, 1.916, 9.35], [4.112, 8.354, 10.106], [0.538, 5.156, 14.273], [7.697, 0.242, 5.943], [1.713, 2.562, 11.738], [8.454, 5.959, 6.299], [8.533, 0.528, 11.911], [1.613, 5.469, 13.093], [4.438, 5.664, 17.589], [3.634, 6.554, 8.28], [2.22, 6.694, 6.116], [0.31, 1.78, 11.956], [1.938, 1.7, 7.031], [7.77, 4.581, 5.708], [6.352, 8.117, 6.202], [4.83, 7.526, 6.058], [7.812, 5.131, 10.334], [4.484, 1.236, 11.996], [8.484, 3.057, 11.842], [3.028, 2.708, 6.329], [8.916, 8.893, 9.123], [9.023, 5.588, 9.363], [8.655, 2.882, 7.226], [9.338, 1.881, 9.638], [5.528, 5.067, 16.622], [3.168, 5.742, 13.405], [2.04, 2.383, 10.183], [9.288, 1.736, 11.257], [7.491, 9.409, 8.586], [9.236, 10.458, 5.499], [0.541, 7.594, 8.017], [0.799, 7.162, 10.804], [6.641, 9.567, 5.47], [3.904, 3.24, 8.678], [10.012, 4.357, 9.048], [6.508, 9.56, 9.96], [6.643, 8.289, 7.785], [3.644, 6.81, 9.84], [7.886, 4.571, 11.863], [5.716, 6.826, 14.405], [7.672, 0.173, 7.577], [1.0, 6.882, 12.392], [0.144, 10.117, 7.784], [0.609, 8.67, 5.616], [5.844, 3.1, 6.914], [0.024, 8.908, 8.865], [0.727, 7.261, 6.416], [7.322, 1.73, 5.391], [9.378, 5.129, 14.306], [1.608, 4.107, 12.156], [4.541, 5.862, 10.749], [1.306, 0.767, 5.859], [0.179, 10.134, 6.154], [5.337, 9.003, 10.969], [0.671, 2.4, 7.832], [8.934, 5.418, 12.756], [3.73, 6.478, 6.683], [7.495, 7.1, 5.656], [4.482, 1.464, 10.379], [7.357, 3.101, 6.297], [7.265, 5.714, 20.607], [8.72, 3.321, 18.855], [7.383, 7.116, 24.181], [0.814, 3.83, 20.446], [10.486, 5.564, 16.995], [8.531, 1.866, 24.609], [9.907, 0.369, 14.565], [8.857, 3.617, 22.796], [3.763, 4.348, 18.399], [9.902, 8.687, 21.017], [3.281, 5.362, 24.607], [0.883, 3.613, 22.603], [0.844, 8.865, 24.562], [2.793, 0.625, 20.407], [9.406, 1.422, 19.211], [8.532, 8.864, 24.609], [7.825, 3.648, 20.625], [6.132, 3.618, 22.596], [5.042, 5.981, 12.671], [4.369, 3.574, 20.15], [0.722, 8.938, 19.494], [7.384, 3.616, 24.183], [3.287, 8.869, 24.605], [6.091, 8.867, 24.55], [4.723, 8.868, 23.076], [7.825, 6.146, 17.859], [9.975, 8.866, 23.087], [3.286, 1.866, 24.605], [4.585, 5.363, 20.992], [3.602, 3.616, 22.788], [3.742, 9.169, 14.551], [8.128, 10.426, 18.764], [0.69, 0.416, 19.751], [3.607, 7.117, 22.796], [1.542, 5.385, 19.489], [4.722, 1.868, 23.076], [7.386, 0.115, 24.182], [0.842, 1.868, 24.564], [9.974, 1.867, 23.088], [2.136, 3.615, 24.186], [6.491, 10.375, 20.29], [8.784, 8.894, 16.62], [8.856, 7.119, 22.791], [6.086, 5.367, 24.553], [2.136, 7.116, 24.187], [6.133, 7.115, 22.594], [0.885, 7.119, 22.602], [7.589, 1.58, 20.59], [3.606, 0.119, 22.789], [9.943, 7.424, 18.821], [3.052, 6.302, 16.961], [2.141, 0.116, 24.188], [5.619, 8.704, 16.41], [5.683, 7.082, 20.449], [2.994, 0.955, 18.375], [9.93, 2.357, 20.956], [0.845, 3.016, 18.536], [0.839, 5.37, 24.554], [2.638, 9.131, 19.869], [8.529, 5.369, 24.606], [4.72, 5.366, 23.078], [1.705, 4.858, 17.596], [6.09, 1.869, 24.549], [4.679, 1.504, 20.812], [2.465, 2.644, 20.571], [8.839, 7.036, 20.441], [6.939, 9.873, 14.608], [8.859, 0.116, 22.796], [0.885, 0.115, 22.607], [6.134, 0.115, 22.596], [7.019, 10.14, 17.028], [9.97, 5.369, 23.082], [4.896, 6.885, 18.603], [7.299, 8.343, 20.187], [2.889, 1.634, 12.504], [10.244, 1.048, 17.266], [7.703, 1.516, 13.882], [5.571, 10.239, 18.505], [9.17, 6.902, 17.003], [1.828, 9.902, 13.505], [5.57, 1.841, 12.938], [1.111, 9.091, 17.546], [7.105, 1.474, 16.381], [3.562, 8.928, 17.503], [1.641, 1.676, 17.212], [5.536, 8.644, 14.471], [6.177, 3.551, 19.434], [8.825, 6.396, 15.181], [2.14, 3.207, 16.362], [10.402, 9.854, 15.985], [4.992, 8.938, 20.983], [9.73, 5.174, 20.969], [0.743, 8.593, 14.928], [1.813, 0.458, 15.741], [5.736, 7.944, 12.172], [7.323, 3.806, 16.97]]}, "structure_after_r2SCAN": {"cell_angstrom": [10.5, 10.5, 30.0], "elements": "O O O O Si O Si O O O O O Si O O Si Si Si O Si Si O O O Si O Si O O Si O O O Si O O O O O Si Si O O Si O O O O O Si Si O O O O O O Si Si O Si O O O Si Si O O Si O O Si O O Hf Hf O O O O O O O O O Hf Hf O Hf O Hf Hf Hf Hf O O Hf O Hf O O O O O O O O Hf Hf O Hf Hf Hf O O O Hf O O O O O O Hf O Hf O O O O O O Hf Hf O O O Hf O O O O Hf Hf O O O O La O Nb La O O O La Nb Nb O O O Nb O O O O O La", "tags": "101100001101111010111001000011101101111100010001011101000000111001010010112112121122211212111222212212111212222211222221211211111212212111122212111111111111111111111111", "positions_angstrom": [[2.096, 6.532, 10.185], [8.443, 6.073, 7.932], [6.414, 4.608, 12.523], [4.619, 10.108, 11.95], [9.724, 2.888, 8.413], [2.887, 0.908, 8.118], [4.263, 3.494, 7.085], [10.034, 6.24, 5.922], [0.737, 8.776, 10.346], [8.669, 3.724, 14.868], [4.219, 4.968, 6.419], [9.896, 6.599, 10.249], [3.342, 1.915, 9.35], [4.116, 8.369, 10.085], [0.526, 5.094, 14.251], [7.697, 0.242, 5.943], [1.712, 2.562, 11.723], [8.454, 5.959, 6.299], [8.576, 0.483, 11.895], [1.594, 5.451, 13.078], [4.391, 5.619, 17.599], [3.634, 6.554, 8.28], [2.22, 6.694, 6.116], [0.302, 1.796, 11.95], [1.938, 1.7, 7.031], [7.77, 4.581, 5.708], [6.352, 8.117, 6.202], [4.83, 7.526, 6.058], [7.806, 5.111, 10.322], [4.485, 1.239, 11.998], [8.425, 3.009, 11.821], [3.028, 2.708, 6.329], [8.915, 8.883, 9.111], [9.018, 5.583, 9.362], [8.655, 2.882, 7.226], [9.34, 1.876, 9.629], [5.455, 4.992, 16.622], [3.147, 5.72, 13.385], [2.033, 2.357, 10.171], [9.284, 1.722, 11.243], [7.491, 9.409, 8.586], [9.236, 10.458, 5.499], [0.541, 7.594, 8.017], [0.785, 7.16, 10.811], [6.641, 9.567, 5.47], [3.904, 3.24, 8.678], [10.012, 4.357, 9.048], [6.519, 9.566, 9.956], [6.643, 8.289, 7.785], [3.645, 6.823, 9.838], [7.863, 4.538, 11.847], [5.653, 6.837, 14.408], [7.672, 0.173, 7.577], [0.972, 6.867, 12.396], [0.144, 10.117, 7.784], [0.609, 8.67, 5.616], [5.844, 3.1, 6.914], [0.024, 8.908, 8.865], [0.727, 7.261, 6.416], [7.322, 1.73, 5.391], [9.369, 5.07, 14.291], [1.599, 4.114, 12.105], [4.54, 5.875, 10.747], [1.306, 0.767, 5.859], [0.179, 10.134, 6.154], [5.34, 9.004, 10.954], [0.671, 2.4, 7.832], [8.932, 5.357, 12.738], [3.73, 6.478, 6.683], [7.495, 7.1, 5.656], [4.489, 1.5, 10.386], [7.357, 3.101, 6.297], [7.212, 5.658, 20.593], [8.666, 3.257, 18.852], [7.327, 7.057, 24.198], [0.764, 3.775, 20.459], [10.48, 5.549, 16.996], [8.474, 1.808, 24.625], [10.008, 0.329, 14.542], [8.801, 3.559, 22.812], [3.721, 4.322, 18.439], [9.848, 8.63, 21.041], [3.224, 5.304, 24.623], [0.827, 3.555, 22.62], [0.788, 8.807, 24.578], [2.748, 0.58, 20.426], [9.337, 1.357, 19.221], [8.476, 8.806, 24.626], [7.787, 3.584, 20.639], [6.075, 3.56, 22.613], [5.022, 5.979, 12.673], [4.328, 3.52, 20.169], [0.652, 8.894, 19.52], [7.327, 3.558, 24.199], [3.23, 8.811, 24.622], [6.034, 8.809, 24.567], [4.666, 8.81, 23.092], [7.778, 6.08, 17.792], [9.918, 8.808, 23.103], [3.229, 1.808, 24.621], [4.54, 5.308, 21.008], [3.546, 3.558, 22.804], [3.658, 9.143, 14.356], [8.07, 10.355, 18.762], [0.617, 0.362, 19.768], [3.55, 7.058, 22.812], [1.488, 5.347, 19.524], [4.666, 1.81, 23.092], [7.33, 0.056, 24.199], [0.785, 1.809, 24.58], [9.918, 1.809, 23.104], [2.08, 3.556, 24.202], [6.428, 10.305, 20.296], [8.72, 8.86, 16.599], [8.799, 7.061, 22.807], [6.03, 5.308, 24.57], [2.08, 7.058, 24.203], [6.076, 7.056, 22.611], [0.829, 7.06, 22.618], [7.534, 1.511, 20.596], [3.55, 0.06, 22.805], [9.85, 7.391, 18.828], [3.0, 6.267, 16.996], [2.084, 0.057, 24.204], [5.486, 8.758, 16.344], [5.627, 7.02, 20.462], [2.948, 0.931, 18.415], [9.847, 2.32, 20.96], [0.806, 2.982, 18.557], [0.782, 5.312, 24.571], [2.566, 9.084, 19.883], [8.472, 5.31, 24.622], [4.663, 5.307, 23.094], [1.662, 4.802, 17.633], [6.034, 1.81, 24.566], [4.631, 1.433, 20.826], [2.412, 2.587, 20.599], [8.785, 6.982, 20.464], [6.896, 9.845, 14.565], [8.802, 0.058, 22.813], [0.828, 0.057, 22.623], [6.077, 0.057, 22.613], [6.952, 10.091, 17.024], [9.914, 5.311, 23.098], [4.879, 6.839, 18.598], [7.244, 8.286, 20.214], [2.884, 1.631, 12.49], [10.21, 1.003, 17.275], [7.713, 1.449, 13.869], [5.513, 10.184, 18.514], [9.135, 6.854, 16.982], [1.645, 9.941, 13.506], [5.562, 1.844, 12.956], [1.029, 9.059, 17.571], [7.093, 1.408, 16.38], [3.489, 8.882, 17.528], [1.612, 1.636, 17.222], [5.453, 8.656, 14.398], [6.125, 3.488, 19.457], [8.821, 6.345, 15.159], [2.113, 3.164, 16.378], [10.36, 9.801, 16.023], [4.93, 8.878, 20.997], [9.672, 5.112, 20.984], [0.704, 8.535, 14.99], [1.826, 0.386, 15.8], [5.72, 7.938, 12.156], [7.271, 3.745, 16.968]]}, "run_times": ["melt and quench of 2 cells with the learned potential PET-MAD, 64 runs (168 atoms): 2,417 to 5,120 s each on 4 vCPUs (AMD EPYC, Intel Xeon).", "r²SCAN relaxation, 127 runs (168 atoms): 125 to 1,059 s each on 16 vCPUs (AMD EPYC, Intel Xeon).", "HSE06 single point, 4 runs (168 atoms): 414 to 1,059 s each on 16 vCPUs (AMD EPYC, Intel Xeon)."]}